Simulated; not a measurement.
{"formula": "LuCo3", "space_group": "R-3m", "property": "a calculation that gave no result", "of": "relaxed structure and ground state", "method": {"name": "OFR2", "program": "VASP 6.6.1", "in_general": "The crystal is relaxed with density functional theory in VASP, a plane-wave PAW code, using OFR2, a meta-GGA functional that takes the density's Laplacian in place of the orbitals' kinetic energy, with spin. DFT starts from a learned potential's guess (PET-MAD or PET-OMat) where that lies near the starting structure, and from the starting structure too where the guess goes far. A few collinear magnetic orders are tried wherever a moment survives, and the relaxation keeps the starting symmetry unless such an order lowers it. All this is at 0 K, for perfectly ordered crystals, without zero-point energy, spin–orbit coupling, a Hubbard U or long-range dispersion forces. VASP gives the energies, forces and stresses, and our own optimiser moves the atoms and the cell, with the stress corrected for the finite cutoff. In our tests 14 of 17 magnets with up to four atoms gave a result, for 4 to 38 core-hours each, and most larger ones hadn't after three hours on 16 CPUs. Its stress missed its energy's slope by enough to move the volumes of elemental H, Mn and Fe by 4 to 5%, and its forces on Zr were noisy by up to 0.08 eV/Å. Two elements that it doesn't take here converged in it to energies that seem too low by over 0.1 eV per atom, and a compound could do the same."}, "notes": ["Its times may leave out other runs that it had begun."], "structure": {"relaxed_in": null, "starting_structure": "a calculated one from the Materials Project", "before_relaxation": {"space_group": "R-3m", "cell": {"a": 4.92, "c": 24.166}, "sites": [["Lu", "3a", 0, 0, 0], ["Lu", "6c", 0, 0, 0.1397], ["Co", "3b", 0, 0, 0.5], ["Co", "6c", 0, 0, 0.3346], ["Co", "18h", 0.1652, 0.8348, 0.2514]]}}, "notes_on_the_results": {"notes": ["The electrons did not reach self-consistency."]}, "run_times": {"this_calculation": ["VASP, OFR2 single point, 2 runs (12 atoms, light settings): 7.7 min (196 k-points) and 15 min (32 k-points, spin-polarised) on 4 vCPUs.", "VASP, OFR2 single point, 16 runs (spin-polarised): from 8.8 min (12 atoms, 196 k-points, light settings) to 3.5 h (24 atoms, 100 k-points, light settings) on 16 vCPUs, summing to 21 h.", "VASP, OFR2 single point (24 atoms, 128 k-points, spin-polarised): 2.1 h on 32 vCPUs (AMD EPYC).", "The learned potential PET-OMat, finite-difference Hessian to precondition DFT's relaxation, 4 runs: from 7 s (12 atoms) to 10 s (24 atoms) on 4 vCPUs, summing to 37 s.", "VASP, OFR2 relaxation (12 atoms, 108 k-points, spin-polarised, 5 steps): 5.0 h on 16 vCPUs (AMD EPYC).", "VASP, OFR2 single point, with its SCF unconverged, 2 runs (12 atoms, 196 k-points, spin-polarised, light settings): 3.2 to 3.4 h each on 16 vCPUs (AMD EPYC).", "VASP, check of an input that wasn't run, unfinished: 2 s on 16 vCPUs (AMD EPYC).", "VASP, check of an input that wasn't run, unfinished, 3 runs: 2 s each on 32 vCPUs, summing to 6 s.", "VASP, OFR2 relaxation, with its SCF unconverged, 5 runs (spin-polarised): from 2.9 h to 8.4 h (both of those: 24 atoms, 72 k-points) on 32 vCPUs, summing to 24 h.", "VASP, OFR2 relaxation, unfinished (24 atoms, 100 k-points, spin-polarised): 10 h on 32 vCPUs (AMD EPYC).", "Together these used 1664 vCPU-hours."]}}